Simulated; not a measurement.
{"formula": "Ca5SnCl12", "space_group": "C2/m", "property": "orbital make-up of the electronic states", "method": {"name": "r²SCAN+rVV10, with Löwdin's projections of the states", "program": "our DFT code", "known_error": "In our tests on 61 crystals, our DFT code and VASP agreed within 0.05 eV on a centre and 1 point on a share nine times in ten, but another choice of orbitals often changes a share by 10 to 60% of itself, and typically moves a centre by 0.1 eV, or by 0.3 for an early metal's d and 0.7 for a metal's p."}, "notes": ["Our DFT code projects the states on free atoms' orbitals, made orthogonal by Löwdin's method, and our own script averages over energy, so counts and shares are approximate.", "A shell's centre is the mean energy of the middle 80% of its filled states, over all its element's atoms, and its marks are the means around their 10% and 90% points. Its count includes its share of the bonds, so a formally empty shell has one too.", "Energies are from the valence-band top, and states are counted down to −17 eV. A shell may have gaps between its marks, so its centre is a mean and needn't be a level. Weight in a distant band can pull a mark far out, and the centre too.", "The shares of the highest filled and the lowest empty state are means over any states that are degenerate with them. Those within 0.3 eV can differ, since a flatter band nearby can outweigh that state.", "The rest of the states lies in shells that aren't named, such as most elements' outer s, or in no orbital, as between the atoms. Most metals' empty p shells aren't projected on, so their neighbours' counts and shares take in part of that weight.", "The empty d shell of Ca is projected on for the shares, and not for the counts.", "The d shell of Ca is wide enough to take in part of the neighbours' states, so its weight in the filled states can be too high.", "These states are calculated without spin–orbit coupling, which would split Sn 5p.", "The remaining notes are on the crystal's structure and ground state.", "The gap of a halide in r²SCAN+rVV10 is typically 25 to 35% too narrow, by our tests."], "structure": {"cell": {"a": 7.134, "b": 12.357, "c": 11.571, "beta": 78.14}, "sites": [["Ca", "2a", 0, 0, 0], ["Ca", "4g", 0, 0.3333, 0], ["Ca", "4h", 0, 0.1667, 0.5], ["Sn", "2d", 0, 0.5, 0.5], ["Cl", "4i", 0.1133, 0, 0.6258], ["Cl", "4i", 0.2934, 0, 0.1215], ["Cl", "8j", 0.2074, 0.1664, 0.8786], ["Cl", "8j", 0.1304, 0.3276, 0.6258]], "relaxed_in": "r²SCAN+rVV10", "starting_structure": "a calculated one from the Alexandria database"}, "values": {"filled_shells": {"Sn 5s": {"electrons_per_atom": 2.0, "centre_eV": -4.29, "lower_mark_eV": -6.8, "upper_mark_eV": 0.0}, "Sn 5p": {"electrons_per_atom": 1.3, "centre_eV": null, "lower_mark_eV": null, "upper_mark_eV": -2.6}, "Cl 3p": {"electrons_per_atom": 5.7, "centre_eV": -2.36, "lower_mark_eV": -3.3, "upper_mark_eV": -1.6}}, "shares_within_0.3_eV_of_the_valence_band_top_percent": {"Cl 3p": 61, "Sn 5s": 34, "Ca 3d": 4, "the rest": 2}, "shares_within_0.3_eV_of_the_conduction_band_bottom_percent": {"Sn 5p": 74, "Cl 3p": 14, "Ca 3d": 2, "the rest": 9}, "shares_of_the_highest_filled_state_percent": {"Cl 3p": 63, "Sn 5s": 31, "Ca 3d": 2, "the rest": 4}, "shares_of_the_lowest_empty_state_percent": {"Sn 5p": 75, "Cl 3p": 14, "the rest": 11}}, "ground_state": {"method": "r²SCAN+rVV10", "program": "our DFT code", "energy_above_hull_meV_per_atom": 39, "magnetic_order": "none"}, "notes_on_the_results": {"notes": ["Part of Sn 5p lies far down, among the s bands, which pull its lower mark down to −14.6 eV, and can pull its centre too, which comes out at −4.80 eV, so neither is given as a value."]}, "run_times": {"this_property": ["Our DFT code, r²SCAN+rVV10 single point with density of states, 2 runs (18 atoms, 48 k-points, 405-point k-mesh for the density of states): 20 to 95 s each on 16 vCPUs.", "Of these, the runs added for the analysis of the shells (methods run: r²SCAN+rVV10) used 5.3 vCPU-minutes.", "Of these, the runs added for the analysis of the band edges (methods run: r²SCAN+rVV10) used 25 vCPU-minutes.", "A calculation may also rest on runs that weren't added for it."]}}